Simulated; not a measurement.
{"material": "amorphous Nd₀.₇Al₀.₃O₁.₅ on 4H-SiC", "family": "amorphous insulators on GaN and silicon carbide", "design": {"channel": "4H-SiC", "host": "Nd", "guest": "Al", "share": 0.3, "nitrogen": 0}, "what": "one periodic stack of amorphous Nd₀.₇Al₀.₃O₁.₅ and 4H-SiC(0001), with two interfaces", "formula": "Al12Nd28C120H24O72Si120", "method": "Quenched from the melt with the learned potential PET-MAD, and partly relaxed in r²SCAN (our DFT code) with the channel's inner planes held. The barriers use this stack's line-up, HSE06 edges for the channel, and dielectric-dependent PBE0 edges for the vibrating glass. The channel is two mirrored halves, whose backs are capped with hydrogen and face each other across a gap.", "check_against_measurements": {"summary": "Barriers for holes were compared with 18 photoemission values from three groups, mostly of simple oxides on GaN. A change of insulator within one group's values was 0.63 eV off, against 1.03 eV for predicting no change, but among the metal oxides alone it was hardly better than predicting no change. Barriers for electrons failed the same check (1.6 eV off, no better than no change), and oxynitrides, the interface's own dipole and the other properties are unchecked.", "properties": {"barrier for holes": {"bar": "missed, with an error in a change of 0.63 eV, where 0.5 was allowed and predicting no change gives 1.03", "least_change_taken_as_resolved": "0.65 eV"}}, "failed": {"barrier for electrons": "an error in a change of 1.63 eV, against a bar of 0.50 and 1.60 for predicting no change"}}, "known_limit": "Against 12 measured cases on GaN and SiC, ten of this method's conduction edges were within about 0.8 eV, as often high as low. MgO's was about 3 eV too low, and that of an oxide of Al and Ti 1.5 eV too high. So a change in the barrier for electrons between insulators was no better than predicting none. Where our DFT code holds a lanthanide's 4f shell in the core, it uses pslibrary's PAW files with an added f projector. That projector was set by agreement with VASP, so a repeat in VASP isn't wholly independent.", "caveats": ["The learned potential treated Nd as La. DFT has Nd with its 4f shell in the core, so the edges leave out any 4f levels.", "By our own rule, a cell is partly crystallised if its cations' strongest Bragg peak is over half a perfect crystal's. Glassy ones have 0.15 to 0.4 of it, and some lie between.", "The hybrid's gaps of these glasses can miss those of real films by about 2 eV either way. Silica's is 9.9 eV against a measured 8.9 (Afanas'ev and Stesmans, 2000), and MgO's barriers on GaN are 2.3 eV for holes and 0.1 for electrons, against a measured 1.2 and 2.8 (Supardan and colleagues, 2019)."], "quench_ps": 13.8, "partly_crystallised": false, "strongest_bragg_peak_of_the_cations": 0.264, "barriers_ev": {"electrons": 1.046, "holes": 1.534}, "r2scan_gap_at_one_k_point_ev": 3.025, "largest_force_left_ev_angstrom": 0.214, "structure_from_learned_potential": {"lattice_angstrom": [[9.228, 5.328, 0.0], [-9.228, 5.328, 0.0], [0.0, 0.0, 47.388]], "sites_fractional": [["Si", 0.0026, 0.502, 0.576], ["Si", 0.1674, 0.8336, 0.5793], ["Si", 0.9982, 0.9992, 0.5777], ["Si", 0.1659, 0.3333, 0.5781], ["Si", 0.3311, 0.6664, 0.5779], ["Si", 0.332, 0.1646, 0.5794], ["Si", 0.4995, 0.4984, 0.5814], ["Si", 0.6636, 0.8329, 0.5787], ["Si", 0.4993, 0.003, 0.5767], ["Si", 0.6658, 0.3347, 0.5765], ["Si", 0.8336, 0.6676, 0.5789], ["Si", 0.833, 0.1678, 0.5786], ["C", 0.1679, 0.6682, 0.5645], ["C", 0.3322, 0.0002, 0.5649], ["C", 0.166, 0.1664, 0.5653], ["C", 0.334, 0.4999, 0.5663], ["C", 0.4987, 0.8336, 0.5649], ["C", 0.4979, 0.3334, 0.5657], ["C", 0.6656, 0.6663, 0.5667], ["C", 0.8306, 0.9996, 0.5655], ["C", 0.6677, 0.1682, 0.5649], ["C", 0.8339, 0.5024, 0.5644], ["C", 0.9993, 0.8331, 0.5657], ["C", 0.9995, 0.3327, 0.5647], ["Si", 0.1673, 0.6674, 0.5248], ["Si", 0.3328, 0.0, 0.5252], ["Si", 0.1668, 0.1666, 0.5253], ["Si", 0.3337, 0.4998, 0.5256], ["Si", 0.4996, 0.8332, 0.5249], ["Si", 0.4991, 0.3335, 0.5255], ["Si", 0.6663, 0.6663, 0.5258], ["Si", 0.8326, 0.9998, 0.5252], ["Si", 0.667, 0.1669, 0.5248], ["Si", 0.8334, 0.5009, 0.5247], ["Si", 0.9998, 0.8332, 0.5254], ["Si", 0.9999, 0.3328, 0.5248], ["C", 0.1667, 0.5, 0.512], ["C", 0.3333, 0.8333, 0.512], ["C", 0.1667, 1.0, 0.512], ["C", 0.3333, 0.3333, 0.512], ["C", 0.5, 0.6667, 0.512], ["C", 0.5, 0.1667, 0.512], ["C", 0.6667, 0.5, 0.512], ["C", 0.8333, 0.8333, 0.512], ["C", 0.6667, 1.0, 0.512], ["C", 0.8333, 0.3333, 0.512], ["C", 0.0, 0.6667, 0.512], ["C", 0.0, 0.1667, 0.512], ["Si", 0.1667, 0.5, 0.472], ["Si", 0.3333, 0.8333, 0.472], ["Si", 0.1667, 1.0, 0.472], ["Si", 0.3333, 0.3333, 0.472], ["Si", 0.5, 0.6667, 0.472], ["Si", 0.5, 0.1667, 0.472], ["Si", 0.6667, 0.5, 0.472], ["Si", 0.8333, 0.8333, 0.472], ["Si", 0.6667, 1.0, 0.472], ["Si", 0.8333, 0.3333, 0.472], ["Si", 0.0, 0.6667, 0.472], ["Si", 0.0, 0.1667, 0.472], ["C", 0.1667, 0.6667, 0.4587], ["C", 0.3333, 0.0, 0.4587], ["C", 0.1667, 0.1667, 0.4587], ["C", 0.3333, 0.5, 0.4587], ["C", 0.5, 0.8333, 0.4587], ["C", 0.5, 0.3333, 0.4587], ["C", 0.6667, 0.6667, 0.4587], ["C", 0.8333, 0.0, 0.4587], ["C", 0.6667, 0.1667, 0.4587], ["C", 0.8333, 0.5, 0.4587], ["C", 0.0, 0.8333, 0.4587], ["C", 0.0, 0.3333, 0.4587], ["Si", 0.1667, 0.6667, 0.4189], ["Si", 0.3333, 0.0, 0.4189], ["Si", 0.1667, 0.1667, 0.4189], ["Si", 0.3333, 0.5, 0.4189], ["Si", 0.5, 0.8333, 0.4189], ["Si", 0.5, 0.3333, 0.4189], ["Si", 0.6667, 0.6667, 0.4189], ["Si", 0.8333, 0.0, 0.4189], ["Si", 0.6667, 0.1667, 0.4189], ["Si", 0.8333, 0.5, 0.4189], ["Si", 0.0, 0.8333, 0.4189], ["Si", 0.0, 0.3333, 0.4189], ["C", 1.0, 0.5, 0.4057], ["C", 0.1667, 0.8333, 0.4057], ["C", 0.0, 0.0, 0.4057], ["C", 0.1667, 0.3333, 0.4057], ["C", 0.3333, 0.6667, 0.4057], ["C", 0.3333, 0.1667, 0.4057], ["C", 0.5, 0.5, 0.4057], ["C", 0.6667, 0.8333, 0.4057], ["C", 0.5, 1.0, 0.4057], ["C", 0.6667, 0.3333, 0.4057], ["C", 0.8333, 0.6667, 0.4057], ["C", 0.8333, 0.1667, 0.4057], ["Si", 1.0, 0.5, 0.3658], ["Si", 0.1667, 0.8333, 0.3658], ["Si", 0.0, 0.0, 0.3658], ["Si", 0.1667, 0.3333, 0.3658], ["Si", 0.3333, 0.6667, 0.3658], ["Si", 0.3333, 0.1667, 0.3658], ["Si", 0.5, 0.5, 0.3658], ["Si", 0.6667, 0.8333, 0.3658], ["Si", 0.5, 1.0, 0.3658], ["Si", 0.6667, 0.3333, 0.3658], ["Si", 0.8333, 0.6667, 0.3658], ["Si", 0.8333, 0.1667, 0.3658], ["C", 0.1667, 0.6667, 0.3525], ["C", 0.3333, 0.0, 0.3525], ["C", 0.1667, 0.1667, 0.3525], ["C", 0.3333, 0.5, 0.3525], ["C", 0.5, 0.8333, 0.3525], ["C", 0.5, 0.3333, 0.3525], ["C", 0.6667, 0.6667, 0.3525], ["C", 0.8333, 0.0, 0.3525], ["C", 0.6667, 0.1667, 0.3525], ["C", 0.8333, 0.5, 0.3525], ["C", 0.0, 0.8333, 0.3525], ["C", 0.0, 0.3333, 0.3525], ["H", 0.1667, 0.6667, 0.3299], ["H", 0.3333, 0.0, 0.3299], ["H", 0.1667, 0.1667, 0.3299], ["H", 0.3333, 0.5, 0.3299], ["H", 0.5, 0.8333, 0.3299], ["H", 0.5, 0.3333, 0.3299], ["H", 0.6667, 0.6667, 0.3299], ["H", 0.8333, 0.0, 0.3299], ["H", 0.6667, 0.1667, 0.3299], ["H", 0.8333, 0.5, 0.3299], ["H", 0.0, 0.8333, 0.3299], ["H", 0.0, 0.3333, 0.3299], ["Si", 0.0017, 0.5023, 0.0004], ["Si", 0.1691, 0.837, 0.0025], ["Si", 0.0011, 0.0013, 0.0026], ["Si", 0.1653, 0.3317, 0.0], ["Si", 0.3327, 0.6662, 0.9968], ["Si", 0.3353, 0.1709, 0.0011], ["Si", 0.5018, 0.5, 0.998], ["Si", 0.6688, 0.8339, 0.9998], ["Si", 0.4979, 0.9975, 0.0], ["Si", 0.6683, 0.3344, 1.0], ["Si", 0.8321, 0.6658, 0.0021], ["Si", 0.8346, 0.1684, 0.0008], ["C", 0.1685, 0.6686, 0.0125], ["C", 0.3351, 0.0029, 0.0141], ["C", 0.1675, 0.1677, 0.0139], ["C", 0.3331, 0.4997, 0.0114], ["C", 0.4994, 0.8317, 0.0123], ["C", 0.5026, 0.3353, 0.013], ["C", 0.6657, 0.6662, 0.0133], ["C", 0.8351, 0.0028, 0.0135], ["C", 0.6666, 0.1655, 0.0125], ["C", 0.8341, 0.5001, 0.0138], ["C", 0.0005, 0.8345, 0.0143], ["C", 0.0005, 0.3346, 0.0135], ["Si", 0.1674, 0.6668, 0.053], ["Si", 0.334, 0.0006, 0.0537], ["Si", 0.167, 0.1672, 0.0537], ["Si", 0.3336, 0.5004, 0.0523], ["Si", 0.4994, 0.8324, 0.0526], ["Si", 0.5007, 0.3342, 0.053], ["Si", 0.6655, 0.666, 0.0531], ["Si", 0.8333, 0.0007, 0.0536], ["Si", 0.6666, 0.1663, 0.0531], ["Si", 0.8332, 0.4997, 0.0535], ["Si", 0.0, 0.8335, 0.0541], ["Si", 0.0001, 0.3336, 0.0534], ["C", 0.1667, 0.5, 0.0663], ["C", 0.3333, 0.8333, 0.0663], ["C", 0.1667, 1.0, 0.0663], ["C", 0.3333, 0.3333, 0.0663], ["C", 0.5, 0.6667, 0.0663], ["C", 0.5, 0.1667, 0.0663], ["C", 0.6667, 0.5, 0.0663], ["C", 0.8333, 0.8333, 0.0663], ["C", 0.6667, 1.0, 0.0663], ["C", 0.8333, 0.3333, 0.0663], ["C", 0.0, 0.6667, 0.0663], ["C", 0.0, 0.1667, 0.0663], ["Si", 0.1667, 0.5, 0.1063], ["Si", 0.3333, 0.8333, 0.1063], ["Si", 0.1667, 1.0, 0.1063], ["Si", 0.3333, 0.3333, 0.1063], ["Si", 0.5, 0.6667, 0.1063], ["Si", 0.5, 0.1667, 0.1063], ["Si", 0.6667, 0.5, 0.1063], ["Si", 0.8333, 0.8333, 0.1063], ["Si", 0.6667, 1.0, 0.1063], ["Si", 0.8333, 0.3333, 0.1063], ["Si", 0.0, 0.6667, 0.1063], ["Si", 0.0, 0.1667, 0.1063], ["C", 0.1667, 0.6667, 0.1196], ["C", 0.3333, 0.0, 0.1196], ["C", 0.1667, 0.1667, 0.1196], ["C", 0.3333, 0.5, 0.1196], ["C", 0.5, 0.8333, 0.1196], ["C", 0.5, 0.3333, 0.1196], ["C", 0.6667, 0.6667, 0.1196], ["C", 0.8333, 0.0, 0.1196], ["C", 0.6667, 0.1667, 0.1196], ["C", 0.8333, 0.5, 0.1196], ["C", 0.0, 0.8333, 0.1196], ["C", 0.0, 0.3333, 0.1196], ["Si", 0.1667, 0.6667, 0.1594], ["Si", 0.3333, 0.0, 0.1594], ["Si", 0.1667, 0.1667, 0.1594], ["Si", 0.3333, 0.5, 0.1594], ["Si", 0.5, 0.8333, 0.1594], ["Si", 0.5, 0.3333, 0.1594], ["Si", 0.6667, 0.6667, 0.1594], ["Si", 0.8333, 0.0, 0.1594], ["Si", 0.6667, 0.1667, 0.1594], ["Si", 0.8333, 0.5, 0.1594], ["Si", 0.0, 0.8333, 0.1594], ["Si", 0.0, 0.3333, 0.1594], ["C", 1.0, 0.5, 0.1726], ["C", 0.1667, 0.8333, 0.1726], ["C", 0.0, 0.0, 0.1726], ["C", 0.1667, 0.3333, 0.1726], ["C", 0.3333, 0.6667, 0.1726], ["C", 0.3333, 0.1667, 0.1726], ["C", 0.5, 0.5, 0.1726], ["C", 0.6667, 0.8333, 0.1726], ["C", 0.5, 1.0, 0.1726], ["C", 0.6667, 0.3333, 0.1726], ["C", 0.8333, 0.6667, 0.1726], ["C", 0.8333, 0.1667, 0.1726], ["Si", 1.0, 0.5, 0.2125], ["Si", 0.1667, 0.8333, 0.2125], ["Si", 0.0, 0.0, 0.2125], ["Si", 0.1667, 0.3333, 0.2125], ["Si", 0.3333, 0.6667, 0.2125], ["Si", 0.3333, 0.1667, 0.2125], ["Si", 0.5, 0.5, 0.2125], ["Si", 0.6667, 0.8333, 0.2125], ["Si", 0.5, 1.0, 0.2125], ["Si", 0.6667, 0.3333, 0.2125], ["Si", 0.8333, 0.6667, 0.2125], ["Si", 0.8333, 0.1667, 0.2125], ["C", 0.1667, 0.6667, 0.2258], ["C", 0.3333, 0.0, 0.2258], ["C", 0.1667, 0.1667, 0.2258], ["C", 0.3333, 0.5, 0.2258], ["C", 0.5, 0.8333, 0.2258], ["C", 0.5, 0.3333, 0.2258], ["C", 0.6667, 0.6667, 0.2258], ["C", 0.8333, 0.0, 0.2258], ["C", 0.6667, 0.1667, 0.2258], ["C", 0.8333, 0.5, 0.2258], ["C", 0.0, 0.8333, 0.2258], ["C", 0.0, 0.3333, 0.2258], ["H", 0.1667, 0.6667, 0.2484], ["H", 0.3333, 0.0, 0.2484], ["H", 0.1667, 0.1667, 0.2484], ["H", 0.3333, 0.5, 0.2484], ["H", 0.5, 0.8333, 0.2484], ["H", 0.5, 0.3333, 0.2484], ["H", 0.6667, 0.6667, 0.2484], ["H", 0.8333, 0.0, 0.2484], ["H", 0.6667, 0.1667, 0.2484], ["H", 0.8333, 0.5, 0.2484], ["H", 0.0, 0.8333, 0.2484], ["H", 0.0, 0.3333, 0.2484], ["Al", 0.4186, 0.9896, 0.8933], ["O", 0.8335, 0.6533, 0.6145], ["O", 0.7886, 0.2867, 0.8336], ["O", 0.9906, 0.0063, 0.6126], ["O", 0.0722, 0.8198, 0.8485], ["Al", 0.8416, 0.4968, 0.6245], ["Nd", 0.523, 0.4996, 0.8047], ["O", 0.8499, 0.6807, 0.9676], ["O", 0.0712, 0.5465, 0.8702], ["O", 0.6679, 0.5594, 0.7294], ["O", 0.8622, 0.4056, 0.9162], ["O", 0.3594, 0.8837, 0.8019], ["Nd", 0.7034, 0.5342, 0.9245], ["O", 0.7366, 0.8898, 0.8979], ["O", 0.7486, 0.0952, 0.6821], ["Nd", 0.09, 0.9924, 0.8869], ["Nd", 0.6355, 0.6791, 0.655], ["O", 0.6479, 0.7887, 0.7716], ["O", 0.3747, 0.567, 0.8356], ["O", 0.6202, 0.7923, 0.7058], ["O", 0.4891, 0.5914, 0.9083], ["O", 0.0625, 0.4526, 0.6978], ["Nd", 0.533, 0.8132, 0.9305], ["Nd", 0.3398, 0.2976, 0.6509], ["O", 0.0133, 0.2362, 0.7969], ["Nd", 0.0709, 0.889, 0.6504], ["O", 0.4934, 0.9795, 0.7149], ["O", 0.8433, 0.4226, 0.6568], ["O", 0.2702, 0.247, 0.8754], ["O", 0.5078, 0.0023, 0.6117], ["O", 0.9405, 0.0568, 0.7434], ["Al", 0.3355, 0.0173, 0.9519], ["Nd", 0.1769, 0.1622, 0.7671], ["Nd", 0.6401, 0.1838, 0.6501], ["O", 0.396, 0.5238, 0.6727], ["Nd", 0.4065, 0.5342, 0.7218], ["O", 0.048, 0.5795, 0.8074], ["Nd", 0.1234, 0.7891, 0.7789], ["O", 0.3325, 0.7977, 0.89], ["O", 0.2529, 0.0168, 0.6842], ["Al", 0.84, 0.3417, 0.95], ["O", 0.2985, 0.0076, 0.9167], ["Al", 0.9681, 0.8729, 0.829], ["O", 0.783, 0.7356, 0.8269], ["O", 0.3315, 0.1654, 0.9664], ["Al", 0.9933, 0.1501, 0.9495], ["O", 0.685, 0.8454, 0.9662], ["O", 0.8431, 0.7391, 0.6786], ["Al", 0.4858, 0.8405, 0.6253], ["Al", 0.9971, 0.1629, 0.627], ["Al", 0.4479, 0.2718, 0.8715], ["O", 0.475, 0.9925, 0.9655], ["Nd", 0.1626, 0.3201, 0.8376], ["O", 0.236, 0.2854, 0.7215], ["Nd", 0.4309, 0.1749, 0.7173], ["O", 0.1514, 0.3246, 0.6132], ["O", 0.0654, 0.1742, 0.6606], ["O", 0.9947, 0.4911, 0.9658], ["O", 0.331, 0.161, 0.6136], ["O", 0.998, 0.9963, 0.9661], ["Al", 0.5959, 0.9321, 0.6925], ["O", 0.4234, 0.0939, 0.8642], ["Nd", 0.5529, 0.1425, 0.8199], ["Nd", 0.1009, 0.6269, 0.914], ["Nd", 0.8159, 0.8093, 0.7326], ["O", 0.6416, 0.8292, 0.6139], ["Nd", 0.9883, 0.2117, 0.7044], ["O", 0.3263, 0.6657, 0.9627], ["Nd", 0.8624, 0.5273, 0.7005], ["O", 0.9798, 0.0306, 0.8464], ["O", 0.1449, 0.3021, 0.9655], ["O", 0.9994, 0.506, 0.6107], ["Nd", 0.8855, 0.3547, 0.7832], ["O", 0.3155, 0.6801, 0.7405], ["O", 0.1674, 0.8597, 0.9669], ["O", 0.6562, 0.9574, 0.8426], ["O", 0.7401, 0.3467, 0.7374], ["O", 0.5572, 0.3746, 0.8428], ["O", 0.8505, 0.1821, 0.9639], ["O", 0.511, 0.3288, 0.9061], ["Nd", 0.1481, 0.5316, 0.6524], ["O", 0.6825, 0.3458, 0.611], ["Nd", 0.6231, 0.7124, 0.8653], ["O", 0.0972, 0.6987, 0.6696], ["Nd", 0.2309, 0.8067, 0.7092], ["O", 0.688, 0.3377, 0.9655], ["O", 0.589, 0.0415, 0.9067], ["Nd", 0.2596, 0.7151, 0.8414], ["O", 0.5363, 0.3011, 0.6749], ["O", 0.3367, 0.679, 0.613], ["O", 0.0209, 0.9283, 0.7937], ["O", 0.4992, 0.496, 0.616], ["O", 0.1662, 0.8314, 0.613], ["Al", 0.6545, 0.4299, 0.7544], ["Nd", 0.806, 0.9912, 0.8022], ["O", 0.5068, 0.4928, 0.9639], ["Nd", 0.8522, 0.531, 0.8455], ["O", 0.4932, 0.8526, 0.6615], ["Nd", 0.7861, 0.1047, 0.8801], ["O", 0.7194, 0.457, 0.7896], ["O", 0.0239, 0.1525, 0.9143], ["O", 0.7625, 0.6104, 0.8808], ["O", 0.4637, 0.3436, 0.759], ["O", 0.9972, 0.7835, 0.919], ["O", 0.2701, 0.9951, 0.7495], ["Al", 0.9967, 0.8339, 0.9532], ["O", 0.6825, 0.1066, 0.784], ["Nd", 0.3333, 0.3668, 0.9257], ["Nd", 0.4983, 0.8832, 0.762], ["O", 0.3003, 0.2906, 0.808], ["O", 0.8444, 0.1693, 0.6139], ["O", 0.0046, 0.7137, 0.7346]]}, "structure_after_r2scan": {"lattice_angstrom": [[9.228, 5.328, 0.0], [-9.228, 5.328, 0.0], [0.0, 0.0, 47.388]], "sites_fractional": [["Si", 0.0022, 0.5012, 0.5765], ["Si", 0.1663, 0.833, 0.5793], ["Si", 0.9974, 0.9974, 0.5777], ["Si", 0.165, 0.3324, 0.5785], ["Si", 0.3298, 0.6655, 0.5781], ["Si", 0.3308, 0.1639, 0.5794], ["Si", 0.4989, 0.4968, 0.5816], ["Si", 0.6624, 0.8318, 0.579], ["Si", 0.499, 0.0036, 0.5768], ["Si", 0.6652, 0.333, 0.5765], ["Si", 0.8327, 0.6666, 0.5789], ["Si", 0.8325, 0.1667, 0.5787], ["C", 0.1668, 0.6672, 0.5645], ["C", 0.3317, 0.9997, 0.5649], ["C", 0.1648, 0.1658, 0.5653], ["C", 0.3333, 0.4991, 0.5666], ["C", 0.4978, 0.8332, 0.565], ["C", 0.4977, 0.3326, 0.5657], ["C", 0.6647, 0.6656, 0.5668], ["C", 0.8297, 0.9982, 0.5655], ["C", 0.6676, 0.1674, 0.5647], ["C", 0.8336, 0.5013, 0.5645], ["C", 0.9984, 0.832, 0.5655], ["C", 0.9991, 0.3324, 0.5649], ["Si", 0.167, 0.6671, 0.525], ["Si", 0.3327, 0.9999, 0.5253], ["Si", 0.1666, 0.1665, 0.5255], ["Si", 0.3334, 0.4995, 0.5259], ["Si", 0.4994, 0.833, 0.5252], ["Si", 0.4991, 0.3333, 0.5257], ["Si", 0.6662, 0.6662, 0.526], ["Si", 0.8323, 0.9994, 0.5254], ["Si", 0.6671, 0.1667, 0.5249], ["Si", 0.8335, 0.5007, 0.5249], ["Si", 0.9996, 0.8329, 0.5255], ["Si", 0.9998, 0.3328, 0.5251], ["C", 0.1667, 0.5, 0.512], ["C", 0.3333, 0.8333, 0.512], ["C", 0.1667, 1.0, 0.512], ["C", 0.3333, 0.3333, 0.512], ["C", 0.5, 0.6667, 0.512], ["C", 0.5, 0.1667, 0.512], ["C", 0.6667, 0.5, 0.512], ["C", 0.8333, 0.8333, 0.512], ["C", 0.6667, 1.0, 0.512], ["C", 0.8333, 0.3333, 0.512], ["C", 0.0, 0.6667, 0.512], ["C", 0.0, 0.1667, 0.512], ["Si", 0.1667, 0.5, 0.472], ["Si", 0.3333, 0.8333, 0.472], ["Si", 0.1667, 1.0, 0.472], ["Si", 0.3333, 0.3333, 0.472], ["Si", 0.5, 0.6667, 0.472], ["Si", 0.5, 0.1667, 0.472], ["Si", 0.6667, 0.5, 0.472], ["Si", 0.8333, 0.8333, 0.472], ["Si", 0.6667, 1.0, 0.472], ["Si", 0.8333, 0.3333, 0.472], ["Si", 0.0, 0.6667, 0.472], ["Si", 0.0, 0.1667, 0.472], ["C", 0.1667, 0.6667, 0.4587], ["C", 0.3333, 0.0, 0.4587], ["C", 0.1667, 0.1667, 0.4587], ["C", 0.3333, 0.5, 0.4587], ["C", 0.5, 0.8333, 0.4587], ["C", 0.5, 0.3333, 0.4587], ["C", 0.6667, 0.6667, 0.4587], ["C", 0.8333, 0.0, 0.4587], ["C", 0.6667, 0.1667, 0.4587], ["C", 0.8333, 0.5, 0.4587], ["C", 0.0, 0.8333, 0.4587], ["C", 0.0, 0.3333, 0.4587], ["Si", 0.1667, 0.6667, 0.4189], ["Si", 0.3333, 0.0, 0.4189], ["Si", 0.1667, 0.1667, 0.4189], ["Si", 0.3333, 0.5, 0.4189], ["Si", 0.5, 0.8333, 0.4189], ["Si", 0.5, 0.3333, 0.4189], ["Si", 0.6667, 0.6667, 0.4189], ["Si", 0.8333, 0.0, 0.4189], ["Si", 0.6667, 0.1667, 0.4189], ["Si", 0.8333, 0.5, 0.4189], ["Si", 0.0, 0.8333, 0.4189], ["Si", 0.0, 0.3333, 0.4189], ["C", 1.0, 0.5, 0.4057], ["C", 0.1667, 0.8333, 0.4057], ["C", 0.0, 0.0, 0.4057], ["C", 0.1667, 0.3333, 0.4057], ["C", 0.3333, 0.6667, 0.4057], ["C", 0.3333, 0.1667, 0.4057], ["C", 0.5, 0.5, 0.4057], ["C", 0.6667, 0.8333, 0.4057], ["C", 0.5, 1.0, 0.4057], ["C", 0.6667, 0.3333, 0.4057], ["C", 0.8333, 0.6667, 0.4057], ["C", 0.8333, 0.1667, 0.4057], ["Si", 1.0, 0.5, 0.3658], ["Si", 0.1667, 0.8333, 0.3658], ["Si", 0.0, 0.0, 0.3658], ["Si", 0.1667, 0.3333, 0.3658], ["Si", 0.3333, 0.6667, 0.3658], ["Si", 0.3333, 0.1667, 0.3658], ["Si", 0.5, 0.5, 0.3658], ["Si", 0.6667, 0.8333, 0.3658], ["Si", 0.5, 1.0, 0.3658], ["Si", 0.6667, 0.3333, 0.3658], ["Si", 0.8333, 0.6667, 0.3658], ["Si", 0.8333, 0.1667, 0.3658], ["C", 0.1667, 0.6667, 0.3525], ["C", 0.3333, 0.0, 0.3525], ["C", 0.1667, 0.1667, 0.3525], ["C", 0.3333, 0.5, 0.3525], ["C", 0.5, 0.8333, 0.3525], ["C", 0.5, 0.3333, 0.3525], ["C", 0.6667, 0.6667, 0.3525], ["C", 0.8333, 0.0, 0.3525], ["C", 0.6667, 0.1667, 0.3525], ["C", 0.8333, 0.5, 0.3525], ["C", 0.0, 0.8333, 0.3525], ["C", 0.0, 0.3333, 0.3525], ["H", 0.1667, 0.6667, 0.3299], ["H", 0.3333, 0.0, 0.3299], ["H", 0.1667, 0.1667, 0.3299], ["H", 0.3333, 0.5, 0.3299], ["H", 0.5, 0.8333, 0.3299], ["H", 0.5, 0.3333, 0.3299], ["H", 0.6667, 0.6667, 0.3299], ["H", 0.8333, 0.0, 0.3299], ["H", 0.6667, 0.1667, 0.3299], ["H", 0.8333, 0.5, 0.3299], ["H", 0.0, 0.8333, 0.3299], ["H", 0.0, 0.3333, 0.3299], ["Si", 0.004, 0.5024, 0.0009], ["Si", 0.1688, 0.8358, 0.0017], ["Si", 0.0009, 0.0004, 0.0026], ["Si", 0.1657, 0.3309, 0.9997], ["Si", 0.3358, 0.6659, 0.9971], ["Si", 0.3353, 0.1687, 0.0001], ["Si", 0.5022, 0.4985, 0.9971], ["Si", 0.6683, 0.834, 0.9988], ["Si", 0.4974, 0.9958, 0.9993], ["Si", 0.6703, 0.3338, 0.9997], ["Si", 0.8325, 0.6647, 0.0013], ["Si", 0.8353, 0.1679, 0.0008], ["C", 0.1705, 0.6693, 0.0126], ["C", 0.3349, 0.0017, 0.0137], ["C", 0.1683, 0.1668, 0.0136], ["C", 0.3341, 0.4979, 0.0114], ["C", 0.5009, 0.8324, 0.0125], ["C", 0.503, 0.3338, 0.0124], ["C", 0.6659, 0.6658, 0.0125], ["C", 0.8347, 0.0017, 0.0133], ["C", 0.6665, 0.1644, 0.0122], ["C", 0.8347, 0.5, 0.0139], ["C", 0.0002, 0.8331, 0.014], ["C", 0.0014, 0.3333, 0.0137], ["Si", 0.1679, 0.6672, 0.0528], ["Si", 0.3339, 0.0003, 0.0533], ["Si", 0.1673, 0.1671, 0.0534], ["Si", 0.3337, 0.4998, 0.052], ["Si", 0.4998, 0.8327, 0.0524], ["Si", 0.5007, 0.3338, 0.0526], ["Si", 0.6654, 0.6658, 0.0526], ["Si", 0.8331, 0.0004, 0.0533], ["Si", 0.6664, 0.1659, 0.0528], ["Si", 0.8331, 0.4998, 0.0533], ["Si", 0.9999, 0.8331, 0.0538], ["Si", 0.0004, 0.3333, 0.0533], ["C", 0.1667, 0.5, 0.0663], ["C", 0.3333, 0.8333, 0.0663], ["C", 0.1667, 1.0, 0.0663], ["C", 0.3333, 0.3333, 0.0663], ["C", 0.5, 0.6667, 0.0663], ["C", 0.5, 0.1667, 0.0663], ["C", 0.6667, 0.5, 0.0663], ["C", 0.8333, 0.8333, 0.0663], ["C", 0.6667, 1.0, 0.0663], ["C", 0.8333, 0.3333, 0.0663], ["C", 0.0, 0.6667, 0.0663], ["C", 0.0, 0.1667, 0.0663], ["Si", 0.1667, 0.5, 0.1063], ["Si", 0.3333, 0.8333, 0.1063], ["Si", 0.1667, 1.0, 0.1063], ["Si", 0.3333, 0.3333, 0.1063], ["Si", 0.5, 0.6667, 0.1063], ["Si", 0.5, 0.1667, 0.1063], ["Si", 0.6667, 0.5, 0.1063], ["Si", 0.8333, 0.8333, 0.1063], ["Si", 0.6667, 1.0, 0.1063], ["Si", 0.8333, 0.3333, 0.1063], ["Si", 0.0, 0.6667, 0.1063], ["Si", 0.0, 0.1667, 0.1063], ["C", 0.1667, 0.6667, 0.1196], ["C", 0.3333, 0.0, 0.1196], ["C", 0.1667, 0.1667, 0.1196], ["C", 0.3333, 0.5, 0.1196], ["C", 0.5, 0.8333, 0.1196], ["C", 0.5, 0.3333, 0.1196], ["C", 0.6667, 0.6667, 0.1196], ["C", 0.8333, 0.0, 0.1196], ["C", 0.6667, 0.1667, 0.1196], ["C", 0.8333, 0.5, 0.1196], ["C", 0.0, 0.8333, 0.1196], ["C", 0.0, 0.3333, 0.1196], ["Si", 0.1667, 0.6667, 0.1594], ["Si", 0.3333, 0.0, 0.1594], ["Si", 0.1667, 0.1667, 0.1594], ["Si", 0.3333, 0.5, 0.1594], ["Si", 0.5, 0.8333, 0.1594], ["Si", 0.5, 0.3333, 0.1594], ["Si", 0.6667, 0.6667, 0.1594], ["Si", 0.8333, 0.0, 0.1594], ["Si", 0.6667, 0.1667, 0.1594], ["Si", 0.8333, 0.5, 0.1594], ["Si", 0.0, 0.8333, 0.1594], ["Si", 0.0, 0.3333, 0.1594], ["C", 1.0, 0.5, 0.1726], ["C", 0.1667, 0.8333, 0.1726], ["C", 0.0, 0.0, 0.1726], ["C", 0.1667, 0.3333, 0.1726], ["C", 0.3333, 0.6667, 0.1726], ["C", 0.3333, 0.1667, 0.1726], ["C", 0.5, 0.5, 0.1726], ["C", 0.6667, 0.8333, 0.1726], ["C", 0.5, 1.0, 0.1726], ["C", 0.6667, 0.3333, 0.1726], ["C", 0.8333, 0.6667, 0.1726], ["C", 0.8333, 0.1667, 0.1726], ["Si", 1.0, 0.5, 0.2125], ["Si", 0.1667, 0.8333, 0.2125], ["Si", 0.0, 0.0, 0.2125], ["Si", 0.1667, 0.3333, 0.2125], ["Si", 0.3333, 0.6667, 0.2125], ["Si", 0.3333, 0.1667, 0.2125], ["Si", 0.5, 0.5, 0.2125], ["Si", 0.6667, 0.8333, 0.2125], ["Si", 0.5, 1.0, 0.2125], ["Si", 0.6667, 0.3333, 0.2125], ["Si", 0.8333, 0.6667, 0.2125], ["Si", 0.8333, 0.1667, 0.2125], ["C", 0.1667, 0.6667, 0.2258], ["C", 0.3333, 0.0, 0.2258], ["C", 0.1667, 0.1667, 0.2258], ["C", 0.3333, 0.5, 0.2258], ["C", 0.5, 0.8333, 0.2258], ["C", 0.5, 0.3333, 0.2258], ["C", 0.6667, 0.6667, 0.2258], ["C", 0.8333, 0.0, 0.2258], ["C", 0.6667, 0.1667, 0.2258], ["C", 0.8333, 0.5, 0.2258], ["C", 0.0, 0.8333, 0.2258], ["C", 0.0, 0.3333, 0.2258], ["H", 0.1667, 0.6667, 0.2484], ["H", 0.3333, 0.0, 0.2484], ["H", 0.1667, 0.1667, 0.2484], ["H", 0.3333, 0.5, 0.2484], ["H", 0.5, 0.8333, 0.2484], ["H", 0.5, 0.3333, 0.2484], ["H", 0.6667, 0.6667, 0.2484], ["H", 0.8333, 0.0, 0.2484], ["H", 0.6667, 0.1667, 0.2484], ["H", 0.8333, 0.5, 0.2484], ["H", 0.0, 0.8333, 0.2484], ["H", 0.0, 0.3333, 0.2484], ["Al", 0.4046, 0.9768, 0.8891], ["O", 0.8314, 0.6515, 0.6144], ["O", 0.7595, 0.2931, 0.8243], ["O", 0.989, 0.0012, 0.6125], ["O", 0.0528, 0.814, 0.8531], ["Al", 0.8395, 0.4953, 0.6247], ["Nd", 0.5013, 0.4771, 0.8027], ["O", 0.85, 0.6775, 0.9667], ["O", 0.0384, 0.5129, 0.8582], ["O", 0.6619, 0.5527, 0.7242], ["O", 0.8638, 0.4152, 0.9173], ["O", 0.3469, 0.8617, 0.7979], ["Nd", 0.7023, 0.5072, 0.9271], ["O", 0.7221, 0.8516, 0.8966], ["O", 0.7515, 0.0945, 0.681], ["Nd", 0.1025, 0.008, 0.8871], ["Nd", 0.6294, 0.6745, 0.6532], ["O", 0.6456, 0.787, 0.7661], ["O", 0.357, 0.5461, 0.831], ["O", 0.6178, 0.7891, 0.7012], ["O", 0.4591, 0.5845, 0.9065], ["O", 0.0468, 0.4318, 0.6951], ["Nd", 0.5239, 0.8, 0.9301], ["Nd", 0.3348, 0.2908, 0.6508], ["O", 0.0032, 0.2242, 0.7939], ["Nd", 0.068, 0.8856, 0.65], ["O", 0.4949, 0.9864, 0.7142], ["O", 0.8346, 0.4214, 0.657], ["O", 0.2682, 0.2541, 0.8753], ["O", 0.51, 0.0058, 0.6116], ["O", 0.9432, 0.0437, 0.741], ["Al", 0.333, 0.0114, 0.9506], ["Nd", 0.1708, 0.1562, 0.7651], ["Nd", 0.6408, 0.1839, 0.6498], ["O", 0.3878, 0.5203, 0.6704], ["Nd", 0.4093, 0.5351, 0.7187], ["O", 0.0367, 0.5801, 0.8012], ["Nd", 0.1101, 0.7927, 0.7765], ["O", 0.2946, 0.7921, 0.8795], ["O", 0.2481, 0.0207, 0.6826], ["Al", 0.8548, 0.3491, 0.9505], ["O", 0.2996, 0.0031, 0.915], ["Al", 0.9608, 0.8749, 0.8316], ["O", 0.7766, 0.7403, 0.8278], ["O", 0.3309, 0.1613, 0.9653], ["Al", 0.9917, 0.147, 0.9494], ["O", 0.6817, 0.8475, 0.9651], ["O", 0.8436, 0.74, 0.6763], ["Al", 0.4819, 0.8419, 0.6253], ["Al", 0.9959, 0.1575, 0.6271], ["Al", 0.447, 0.2797, 0.871], ["O", 0.4735, 0.9891, 0.9647], ["Nd", 0.1511, 0.3012, 0.8353], ["O", 0.241, 0.2814, 0.7194], ["Nd", 0.4249, 0.181, 0.7165], ["O", 0.1489, 0.3215, 0.6137], ["O", 0.0663, 0.16, 0.6602], ["O", 0.0012, 0.4922, 0.9671], ["O", 0.3263, 0.1596, 0.6134], ["O", 0.9957, 0.9955, 0.9664], ["Al", 0.5939, 0.9345, 0.6912], ["O", 0.4272, 0.1063, 0.8628], ["Nd", 0.5468, 0.0825, 0.8213], ["Nd", 0.0417, 0.6403, 0.8955], ["Nd", 0.8107, 0.8026, 0.7266], ["O", 0.6372, 0.826, 0.6143], ["Nd", 0.9922, 0.202, 0.7025], ["O", 0.3407, 0.6664, 0.9633], ["Nd", 0.872, 0.5248, 0.7004], ["O", 0.9732, 0.0345, 0.848], ["O", 0.1454, 0.2996, 0.9649], ["O", 0.9987, 0.5047, 0.6113], ["Nd", 0.8653, 0.3374, 0.7815], ["O", 0.3182, 0.6793, 0.7333], ["O", 0.1649, 0.8602, 0.9664], ["O", 0.6575, 0.9666, 0.838], ["O", 0.7455, 0.3551, 0.7381], ["O", 0.5563, 0.4145, 0.8456], ["O", 0.8535, 0.1832, 0.9639], ["O", 0.5038, 0.3318, 0.9062], ["Nd", 0.1488, 0.5329, 0.6522], ["O", 0.6832, 0.3421, 0.6109], ["Nd", 0.6154, 0.6586, 0.8672], ["O", 0.099, 0.6976, 0.6701], ["Nd", 0.2325, 0.822, 0.7082], ["O", 0.6958, 0.3391, 0.9652], ["O", 0.5698, 0.0055, 0.9021], ["Nd", 0.2427, 0.68, 0.8342], ["O", 0.5252, 0.2864, 0.6734], ["O", 0.3346, 0.679, 0.6132], ["O", 0.0203, 0.9284, 0.796], ["O", 0.4994, 0.4931, 0.6162], ["O", 0.1636, 0.8302, 0.6129], ["Al", 0.6566, 0.4421, 0.7526], ["Nd", 0.8035, 0.9748, 0.7973], ["O", 0.508, 0.4889, 0.9628], ["Nd", 0.8334, 0.527, 0.8363], ["O", 0.4839, 0.8612, 0.661], ["Nd", 0.7816, 0.0612, 0.8797], ["O", 0.7234, 0.4924, 0.787], ["O", 0.0122, 0.1436, 0.9138], ["O", 0.7873, 0.5861, 0.8824], ["O", 0.4637, 0.3475, 0.7574], ["O", 0.9943, 0.8137, 0.9176], ["O", 0.2614, 0.9967, 0.7476], ["Al", 0.9945, 0.8351, 0.9527], ["O", 0.6751, 0.0846, 0.7806], ["Nd", 0.3288, 0.3693, 0.9262], ["Nd", 0.4917, 0.8745, 0.7584], ["O", 0.2896, 0.2655, 0.8068], ["O", 0.8443, 0.1665, 0.614], ["O", 0.0029, 0.7213, 0.7321]]}, "definitions": "The barrier for holes is the channel's valence edge less the insulator's, and that for electrons is the insulator's conduction edge less the channel's. By our own rule, the glass's valence edge passes over one filled level for every 20 anions, which in oxides usually puts it 0.2 to 0.7 eV under the highest, and with nitrogen can put it further. Its conduction edge passes over up to as many empty levels that are spread over fewer than ten atoms.", "run_times": ["r²SCAN and HSE06 on the channel's crystal in our DFT code (8 atoms): 8 s on 16 vCPUs (Intel Xeon).", "melt, quench and vibrations of the glass with PET-MAD, 6 runs (100 atoms): 1,075 to 3,062 s each on 4 vCPUs (AMD EPYC, Intel Xeon).", "r²SCAN relaxation of the glass in our DFT code, 6 runs (100 atoms): 158 to 390 s each on 16 vCPUs (AMD EPYC, Intel Xeon).", "levels of the glass in our DFT code, once with HSE06 and twice with dielectric-dependent PBE0, 6 runs (100 atoms): 225 to 413 s each on 16 vCPUs (AMD EPYC, Intel Xeon).", "melt and quench of the insulator on the channel with PET-MAD, 10 runs (280 atoms): 734 to 1,767 s each on 16 vCPUs (AMD EPYC, Intel Xeon).", "r²SCAN relaxation of the stack in our DFT code, 10 runs (376 atoms): 254 to 969 s each on 16 vCPUs (AMD EPYC, Intel Xeon)."]}